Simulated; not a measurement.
{"formula": "C12H9BrClN3O4", "space_group": "P-1", "property": "electric field gradients and quadrupole couplings", "method": {"name": "r²SCAN+rVV10", "program": "dft", "known_error": "In our tests on 74 crystals, 83 quadrupole couplings of various elements lay typically 10% from the measured ones, and within 25% four times in five, though small ones can be far off."}, "notes": ["The gradients are for atoms at rest. Vzz is the tensor's principal value of largest size. A coupling is the size of eQVzz/h, for the isotope's tabulated quadrupole moment Q (Stone, IAEA, INDC(NDS)-0833, 2021). A site's number counts its element's sites in the structure's order.", "Our tests had no ²H, and no ¹⁴N in a molecule. Where water or a CH₃, NH₃ or NH₄ group turns, a measured coupling is an average, and can be far smaller.", "The remaining notes are on the crystal's structure and ground state.", "In a crystal of molecules, the gap in r²SCAN+rVV10 was typically 35 to 45% narrower than by G₀W₀ in our tests."], "caution": "Some of these results are doubtful; see the notes after them.", "structure": {"cell": {"a": 6.141, "b": 10.003, "c": 11.375, "alpha": 98.09, "beta": 105, "gamma": 94.47}, "sites": [["C", "2i", 0.037, 0.3686, 0.3419], ["C", "2i", 0.0588, 0.1012, 0.8411], ["C", "2i", 0.1061, 0.23, 0.9118], ["C", "2i", 0.1406, 0.7022, 0.6245], ["C", "2i", 0.1739, 0.0601, 0.7549], ["C", "2i", 0.213, 0.6505, 0.8605], ["C", "2i", 0.2724, 0.3204, 0.8937], ["C", "2i", 0.3376, 0.1528, 0.738], ["C", "2i", 0.3464, 0.7462, 0.7084], ["C", "2i", 0.3828, 0.7226, 0.8302], ["C", "2i", 0.387, 0.2851, 0.8048], ["C", "2i", 0.4559, 0.6071, 0.2232], ["H", "2i", 0.0156, 0.2575, 0.9796], ["H", "2i", 0.1112, 0.4523, 0.197], ["H", "2i", 0.1335, 0.9589, 0.7015], ["H", "2i", 0.2273, 0.6258, 0.9519], ["H", "2i", 0.2837, 0.3928, 0.5052], ["H", "2i", 0.3139, 0.4203, 0.9503], ["H", "2i", 0.3556, 0.4675, 0.3854], ["H", "2i", 0.4798, 0.8011, 0.6816], ["H", "2i", 0.4586, 0.2386, 0.102], ["O", "2i", 0.1387, 0.1131, 0.1973], ["O", "2i", 0.2306, 0.956, 0.0736], ["O", "2i", 0.2828, 0.5529, 0.1387], ["O", "2i", 0.4819, 0.4221, 0.6706], ["N", "2i", 0.0127, 0.6045, 0.7754], ["N", "2i", 0.1157, 0.9958, 0.1421], ["N", "2i", 0.2437, 0.4079, 0.4158], ["Br", "2i", 0.0805, 0.7415, 0.4633], ["Cl", "2i", 0.4814, 0.1007, 0.6308]], "relaxed_in": "r²SCAN+rVV10", "starting_structure": "a measured one from the Crystallography Open Database"}, "values": {"sites": {"C1": {"Vzz_1e21_V_per_m2": -2.19, "asymmetry": 0.92}, "C2": {"Vzz_1e21_V_per_m2": -2.98, "asymmetry": 0.69}, "C3": {"Vzz_1e21_V_per_m2": 3.17, "asymmetry": 0.23}, "C4": {"Vzz_1e21_V_per_m2": 2.88, "asymmetry": 0.66}, "C5": {"Vzz_1e21_V_per_m2": 2.82, "asymmetry": 0.26}, "C6": {"Vzz_1e21_V_per_m2": -3.43, "asymmetry": 0.57}, "C7": {"Vzz_1e21_V_per_m2": 2.87, "asymmetry": 0.19}, "C8": {"Vzz_1e21_V_per_m2": -3.15, "asymmetry": 0.66}, "C9": {"Vzz_1e21_V_per_m2": 3.8, "asymmetry": 0.16}, "C10": {"Vzz_1e21_V_per_m2": 2.19, "asymmetry": 0.3}, "C11": {"Vzz_1e21_V_per_m2": 2.94, "asymmetry": 0.22}, "C12": {"Vzz_1e21_V_per_m2": 3.42, "asymmetry": 0.07}, "H1": {"Vzz_1e21_V_per_m2": 2.94, "asymmetry": 0.05, "isotope": "2H", "quadrupole_coupling_size_MHz": 0.203, "highest_NQR_line_MHz": 0.155}, "H2": {"Vzz_1e21_V_per_m2": 2.05, "asymmetry": 0.25, "isotope": "2H", "quadrupole_coupling_size_MHz": 0.142, "highest_NQR_line_MHz": 0.115}, "H3": {"Vzz_1e21_V_per_m2": 2.89, "asymmetry": 0.05, "isotope": "2H", "quadrupole_coupling_size_MHz": 0.2, "highest_NQR_line_MHz": 0.152}, "H4": {"Vzz_1e21_V_per_m2": 2.6, "asymmetry": 0.08, "isotope": "2H", "quadrupole_coupling_size_MHz": 0.179, "highest_NQR_line_MHz": 0.138}, "H5": {"Vzz_1e21_V_per_m2": 3.17, "asymmetry": 0.18, "isotope": "2H", "quadrupole_coupling_size_MHz": 0.219, "highest_NQR_line_MHz": 0.174}, "H6": {"Vzz_1e21_V_per_m2": 2.81, "asymmetry": 0.05, "isotope": "2H", "quadrupole_coupling_size_MHz": 0.194, "highest_NQR_line_MHz": 0.148}, "H7": {"Vzz_1e21_V_per_m2": 2.61, "asymmetry": 0.24, "isotope": "2H", "quadrupole_coupling_size_MHz": 0.18, "highest_NQR_line_MHz": 0.146}, "H8": {"Vzz_1e21_V_per_m2": 2.8, "asymmetry": 0.03, "isotope": "2H", "quadrupole_coupling_size_MHz": 0.194, "highest_NQR_line_MHz": 0.147}, "H9": {"Vzz_1e21_V_per_m2": 2.93, "asymmetry": 0.07, "isotope": "2H", "quadrupole_coupling_size_MHz": 0.203, "highest_NQR_line_MHz": 0.156}, "O1": {"Vzz_1e21_V_per_m2": -22.0, "asymmetry": 0.69, "isotope": "17O", "quadrupole_coupling_size_MHz": 13.6, "highest_NQR_line_MHz": 3.79}, "O2": {"Vzz_1e21_V_per_m2": -22.4, "asymmetry": 0.64, "isotope": "17O", "quadrupole_coupling_size_MHz": 13.9, "highest_NQR_line_MHz": 3.89}, "O3": {"Vzz_1e21_V_per_m2": -11.6, "asymmetry": 0.6, "isotope": "17O", "quadrupole_coupling_size_MHz": 7.2, "highest_NQR_line_MHz": 2.03}, "O4": {"Vzz_1e21_V_per_m2": -12.0, "asymmetry": 0.6, "isotope": "17O", "quadrupole_coupling_size_MHz": 7.41, "highest_NQR_line_MHz": 2.09}, "N1": {"Vzz_1e21_V_per_m2": 3.87, "asymmetry": 0.92, "isotope": "14N", "quadrupole_coupling_size_MHz": 1.91, "highest_NQR_line_MHz": 1.88}, "N2": {"Vzz_1e21_V_per_m2": -2.41, "asymmetry": 0.04, "isotope": "14N", "quadrupole_coupling_size_MHz": 1.19, "highest_NQR_line_MHz": 0.904}, "N3": {"Vzz_1e21_V_per_m2": -6.38, "asymmetry": 0.58, "isotope": "14N", "quadrupole_coupling_size_MHz": 3.15, "highest_NQR_line_MHz": 2.82}, "Br": {"Vzz_1e21_V_per_m2": 78.1, "asymmetry": 0.13, "isotope": "79Br", "quadrupole_coupling_size_MHz": 583, "highest_NQR_line_MHz": 292}, "Cl": {"Vzz_1e21_V_per_m2": 35.7, "asymmetry": 0.16, "Vzz_axis": "towards a neighbouring C", "isotope": "35Cl", "quadrupole_coupling_size_MHz": 70.6, "highest_NQR_line_MHz": 35.4}}}, "ground_state": {"method": "r²SCAN+rVV10", "program": "dft", "energy_above_hull_meV_per_atom": 363, "magnetic_order": "none"}, "notes_on_the_results": {"notes": ["By Löwdin's projections, Cl's p orbital along the axis of Vzz holds 1.26 electrons, and the two across it 1.94 each on average. These counts move charge from anions to cations, so they compare only between sites with like neighbours, and to about 0.03 electron. In our tests such counts followed large changes of a gradient, but not always those of about 10%.", "Where the asymmetry is near 1, Vzz's sign and axis say little.", "The remaining notes are on the crystal's structure and ground state.", "Its volume ends 6% smaller than in the measured structure from which it began. The calculation leaves out thermal and zero-point expansion."]}, "run_times": {"this_property": ["r²SCAN+rVV10 single point with electric field gradients (60 atoms, 72 k-points): 21 s on 16 vCPUs (AMD EPYC).", "r²SCAN+rVV10 single point (60 atoms, 72 k-points): 32 s on 16 vCPUs (AMD EPYC).", "Together these used 14 vCPU-minutes."]}}